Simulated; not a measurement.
{"formula": "Co2PtSi2", "space_group": "P4/mbm", "property": "magnetic moments under pressure", "method": {"name": "r²SCAN, from cells of slightly less and more volume with the shape and atoms relaxed, at 0 K", "program": "dft", "known_error": "In our tests of r²SCAN on three strongly magnetic metals, the net moment's fall with pressure was within 12% of the measured one in two of them, but three times too small in YFe₂, and in 29 crystals whose d ln m/d ln V was 1 or more, another meta-GGA found no magnetic order in half, and typically differed by a factor of two in the rest."}, "notes": ["The values leave out spin–orbit coupling.", "The remaining notes are on the crystal's structure and ground state.", "r²SCAN puts the magnetic metals Cr, Fe and Co too low in energy beside many of their compounds, so one that has been made can seem unstable, most of all where that element is among its competing phases.", "r²SCAN can give a metal moments that are too large, or that the real one lacks, and can choose the wrong order."], "values": {"log_moment_slope_with_log_volume": 4.08, "hydrostatic_bulk_modulus_GPa": 235}, "structure": {"cell": {"a": 6.594, "c": 2.682}, "sites": [["Co", "4g", 0.1425, 0.6425, 0], ["Pt", "2b", 0, 0, 0.5], ["Si", "4h", 0.3518, 0.8518, 0.5]], "relaxed_in": "r²SCAN", "starting_structure": "a calculated one from the Alexandria database"}, "ground_state": {"method": "r²SCAN", "program": "dft", "energy_above_hull_meV_per_atom": 124, "magnetic_order": "antiferromagnetic"}, "notes_on_the_results": {"notes": ["With 2% less and more volume (steps of 0.02 in ln V), and the shape and atoms relaxed, in the same magnetic order, the pressure changes by +4.93 and −4.46 GPa, which is a bulk modulus of 235 GPa. Each 1% of volume changes a by 0.31% and c by 0.39%.", "The integral of the spin density's size, which is 0.26 μB per atom, changes by −7.95% when squeezed and by +8.39% when stretched, so d ln m/d ln V is 4.08."]}, "run_times": {"this_property": ["r²SCAN relaxation in a fixed cell, 7 runs (20 atoms, 384 k-points, spin-polarised): from 29 s to 1.7 min (both of those: 3 steps) on 16 vCPUs, summing to 6.3 min."]}}